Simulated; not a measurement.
{"formula": "SrCu2P4", "space_group": "I4/mmm", "property": "Bader charges", "method": {"name": "r²SCAN, with Bader's analysis of the density", "program": "our DFT code", "known_error": "In our tests on over 100 crystals, our DFT code's and VASP's mean charges of an element differed by 0.01 e in the median, and by about 0.3 e at most, in perchlorates, where our DFT code's match a calculation with all the electrons."}, "notes": ["A Bader charge is not an oxidation state: in a salt it's usually smaller, and in an alloy it also counts how the atoms share the space.", "Our own script averages the atoms' charges, and gives any maximum of the density on a bond between two like atoms of a non-metal or metalloid to those atoms.", "Electrons between the atoms, as in an electride, count as an atom's unless the density has a maximum there."], "structure": {"cell": {"a": 6.69, "c": 5.763}, "sites": [["Sr", "2a", 0, 0, 0], ["Cu", "4d", 0, 0.5, 0.25], ["P", "8j", 0.2647, 0.5, 0]], "relaxed_in": "r²SCAN", "starting_structure": "a calculated one from the Alexandria database"}, "values": {"mean_charges_e": {"Sr": 1.51, "Cu": 0.18, "P": -0.47}, "mean_basin_volumes_Å3": {"Sr": 19.8, "Cu": 14.1, "P": 20.2}}, "ground_state": {"method": "r²SCAN", "program": "our DFT code", "energy_above_hull_meV_per_atom": 85, "magnetic_order": "none"}, "notes_on_the_results": {"notes": ["The remaining notes are on the crystal's structure and ground state.", "The crystal lies 85 meV per atom above another structure of this formula, one built by analogy with a form of BaCu₂P₄, in space group Fddd."]}, "run_times": {"this_property": ["Our DFT code, r²SCAN single point with Bader charges (7 atoms, 9×9×9 k-mesh): 15 s on 4 vCPUs (Intel Xeon)."]}}